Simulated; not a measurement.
{"formula": "C16H10HgN4S4", "space_group": "C2", "property": "electric field gradients and quadrupole couplings", "method": {"name": "r²SCAN+rVV10", "program": "dft", "known_error": "These runs use's own PAW data, which differ from the ground state's."}, "notes": ["The gradients are for atoms at rest. Vzz is the tensor's principal value of largest size. A coupling is the size of eQVzz/h, for the isotope's tabulated quadrupole moment Q (Stone, IAEA, INDC(NDS)-0833, 2021). A site's number counts its element's sites in the structure's order.", "Spin–orbit coupling is left out, which can move the gradients at and beside Hg. In our tests it moved some heavy elements' by next to nothing, and Bi's in Bi₂Se₃ by over half.", "We haven't compared a gradient at Hg with measurement, so the known error doesn't cover it.", "Our tests had no ²H, and no ¹⁴N in a molecule. Where water or a CH₃, NH₃ or NH₄ group turns, a measured coupling is an average, and can be far smaller.", "The remaining notes are on the crystal's structure and ground state.", "In a crystal of molecules, the gap in r²SCAN+rVV10 was typically 35 to 45% narrower than by G₀W₀ in our tests."], "caution": "Some of these results are doubtful; see the notes after them.", "structure": {"cell": {"a": 22.674, "b": 4.938, "c": 8.011, "beta": 108.87}, "sites": [["Hg", "2a", 0, -0.0099, 0], ["C", "4c", 0.0619, 0.2438, 0.3523], ["C", "4c", 0.1253, 0.5564, 0.3137], ["C", "4c", 0.1306, 0.701, 0.0228], ["C", "4c", 0.1512, 0.7297, 0.2066], ["C", "4c", 0.1528, 0.8728, 0.9196], ["C", "4c", 0.1955, 0.9282, 0.2852], ["C", "4c", 0.1958, 0.0733, -0.0017], ["C", "4c", 0.2176, 0.0987, 0.1812], ["N", "4c", 0.08, 0.3726, 0.2333], ["N", "4c", 0.1432, 0.5774, 0.4872], ["H", "4c", 0.0978, 0.541, 0.9627], ["H", "4c", 0.1369, 0.8498, 0.7774], ["H", "4c", 0.2119, 0.9492, 0.4276], ["H", "4c", 0.2132, 0.2077, 0.9177], ["H", "4c", 0.252, 0.2511, 0.2434], ["S", "4c", 0.0059, 0.9921, 0.3009], ["S", "4c", 0.1026, 0.3598, 0.5619]], "relaxed_in": "r²SCAN+rVV10", "starting_structure": "a measured one from the Crystallography Open Database"}, "values": {"sites": {"Hg": {"Vzz_1e21_V_per_m2": -68.0, "asymmetry": 0.03, "Vzz_axis": "along c (towards a neighbouring S)", "isotope": "201Hg", "quadrupole_coupling_size_MHz": 637, "highest_NQR_line_MHz": 318}, "C1": {"Vzz_1e21_V_per_m2": -1.67, "asymmetry": 0.97}, "C2": {"Vzz_1e21_V_per_m2": -2.21, "asymmetry": 0.96}, "C3": {"Vzz_1e21_V_per_m2": 3.21, "asymmetry": 0.17}, "C4": {"Vzz_1e21_V_per_m2": 2.56, "asymmetry": 0.61}, "C5": {"Vzz_1e21_V_per_m2": 3.31, "asymmetry": 0.1}, "C6": {"Vzz_1e21_V_per_m2": 3.25, "asymmetry": 0.16}, "C7": {"Vzz_1e21_V_per_m2": 3.45, "asymmetry": 0.06}, "C8": {"Vzz_1e21_V_per_m2": 3.44, "asymmetry": 0.05}, "N1": {"Vzz_1e21_V_per_m2": -6.77, "asymmetry": 0.26, "isotope": "14N", "quadrupole_coupling_size_MHz": 3.34, "highest_NQR_line_MHz": 2.72}, "N2": {"Vzz_1e21_V_per_m2": -7.12, "asymmetry": 0.74, "isotope": "14N", "quadrupole_coupling_size_MHz": 3.52, "highest_NQR_line_MHz": 3.29}, "H1": {"Vzz_1e21_V_per_m2": 2.73, "asymmetry": 0.05, "isotope": "2H", "quadrupole_coupling_size_MHz": 0.189, "highest_NQR_line_MHz": 0.144}, "H2": {"Vzz_1e21_V_per_m2": 2.73, "asymmetry": 0.07, "isotope": "2H", "quadrupole_coupling_size_MHz": 0.189, "highest_NQR_line_MHz": 0.145}, "H3": {"Vzz_1e21_V_per_m2": 2.75, "asymmetry": 0.05, "isotope": "2H", "quadrupole_coupling_size_MHz": 0.19, "highest_NQR_line_MHz": 0.145}, "H4": {"Vzz_1e21_V_per_m2": 2.73, "asymmetry": 0.06, "isotope": "2H", "quadrupole_coupling_size_MHz": 0.189, "highest_NQR_line_MHz": 0.144}, "H5": {"Vzz_1e21_V_per_m2": 2.77, "asymmetry": 0.06, "isotope": "2H", "quadrupole_coupling_size_MHz": 0.191, "highest_NQR_line_MHz": 0.146}, "S1": {"Vzz_1e21_V_per_m2": -18.6, "asymmetry": 0.99, "isotope": "33S", "quadrupole_coupling_size_MHz": 31.2, "highest_NQR_line_MHz": 18.0}, "S2": {"Vzz_1e21_V_per_m2": 20.7, "asymmetry": 0.55, "isotope": "33S", "quadrupole_coupling_size_MHz": 34.7, "highest_NQR_line_MHz": 18.2}}}, "ground_state": {"method": "r²SCAN+rVV10", "program": "dft", "energy_above_hull_meV_per_atom": 232, "magnetic_order": "none"}, "notes_on_the_results": {"notes": ["Where the asymmetry is near 1, Vzz's sign and axis say little."]}, "run_times": {"this_property": ["r²SCAN+rVV10 single point with electric field gradients (35 atoms, 96 k-points): 61 s on 4 vCPUs (Intel Xeon)."]}}